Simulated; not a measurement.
{"formula": "Mg3Au", "space_group": "P-3c1", "property": "surface energy and work function", "of": {"face": "(1 0 -1 1)", "terminations": ["Mg, with MgAu at 0.08 Å and Au at 0.95 Å beneath it as cut", "Mg, with Au at 0.95 Å beneath it as cut"]}, "method": {"name": "r²SCAN on a slab", "program": "dft", "known_error": "In our r²SCAN tests, work functions were 0.2 eV too low on average and up to 0.7 (37 faces of 16 crystals), and five elements' mean surface energies within 21% of measurement; compounds' are untested."}, "notes": ["The surface stress is rough: in our test on one face of a metal, it went from 0.8 to 1.9 N/m with the mesh and the thickness.", "The cut isn't flat, but goes round some atoms.", "The cut breaks 22.6 Mg–Mg (3.01 to 3.24 Å) and 20.3 Mg–Au (2.72 to 3.39 Å) bonds per nm², for the two new faces together.", "The slab's two sides differ, so its energy and stress are their means, and any pair of numbers is in the order of the terminations.", "The slab is bare and stoichiometric. A learned potential (PET-OMat) chose its cut and starting positions, from which r²SCAN relaxed it, with its middle held. A reconstruction may have been missed, and no other thickness was tried.", "The values leave out spin–orbit coupling."], "values": {"mean_surface_energy_J_per_m2": 1.03, "work_function_eV": [3.63, 3.58], "mean_tensile_surface_stress_averaged_over_directions_N_per_m": 0.4, "outer_atoms_move_out_from_slab_middle_A": [{"Mg": -0.21}, {"Mg": -0.24}]}, "structure": {"cell": {"a": 8.058, "c": 8.49}, "sites": [["Mg", "2a", 0, 0, 0.25], ["Mg", "4d", "1/3", "2/3", 0.1848], ["Mg", "12g", 0.0536, 0.3662, 0.4216], ["Au", "6f", 0.661, 0, 0.25]], "relaxed_in": "r²SCAN", "starting_structure": "a measured one from the Crystallography Open Database", "slab": {"atoms": 48, "thickness_A": 10.8, "surface_cell": {"a": 8.06, "b": 11.71, "gamma": 69.9}}}, "ground_state": {"method": "r²SCAN", "program": "dft", "energy_above_hull_meV_per_atom": 0, "magnetic_order": "none"}, "notes_on_the_results": {"notes": ["Another cut of this face gives 1.03 J/m², as the mean of its two sides.", "Another cut of this face gives 1.07 J/m²."]}, "run_times": {"this_property": ["The learned potential PET-OMat, first guess at the structure, which DFT may not use (24 atoms): 10 s on 4 vCPUs (AMD EPYC).", "The learned potential PET-OMat, screening and relaxations of candidate slabs, 3 runs (at most 112 atoms): from 2.2 min (1 face) to 9.3 min (12 faces) on 16 vCPUs (AMD EPYC), summing to 15 min.", "r²SCAN relaxation in a fixed cell, 5 runs (cell with vacuum): from 24 s (48 atoms, 25 k-points, 4 steps) to 2.8 min (96 atoms, 10 k-points, 5 steps) on 16 vCPUs (AMD EPYC), summing to 7.3 min.", "r²SCAN single point, 9 runs: from 18 s (24 atoms, 392 k-points) to 3.4 min (96 atoms, 21 k-points, cell with vacuum) on 16 vCPUs (AMD EPYC), summing to 12 min.", "Together these used 9.2 vCPU-hours.", "These runs were for 5 cuts of its faces together."]}}